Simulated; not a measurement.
{"series": "Loss of X from SnBrX3 as a radical, in the gas", "what_changes": "the ligand X", "about": "These values are gathered from the members' own records, and the series may have further members that aren't given here. A pair of members is compared in the methods that have both. The methods disagree on it if two put it in opposite orders, each by more than any stated margin, and it's otherwise too close to tell if one is within that margin. Signs are counted likewise. A percentage is null where the mean size is within the margin. Agreement between methods doesn't show that they're right.", "quantities": [{"quantity": "the reaction's enthalpy at 298 K, in kJ/mol", "methods_and_checks": ["Single points, in Gaussian bases, on PBE0-D3(BJ) structures, with shared vibrational and spin–orbit terms. CCSD(T) is in a triple-zeta basis, with MP2's correction to quadruple zeta. A member may never have been made. The check that follows covers only the members that are marked as within it. On 36 measured main-group bond enthalpies (nearly all to H, halogens or alkyls, and none of them to Ga or In), ωB97M-V is off by a mean of 10 kJ/mol (3.1%), and passes the marks that were set beforehand."], "members": [{"member": "SnH3Br (X = H)", "note": "It's within the check.", "ωB97M-V": 308.1, "PBE0-D3(BJ)": 296.2, "r²SCAN-D4": 295.6, "ωB97M(2)": 311.7, "CCSD(T)": 311.9}, {"member": "SnMe3Br (X = Me)", "note": "It's within the check.", "ωB97M-V": 288.9, "PBE0-D3(BJ)": 278.8, "r²SCAN-D4": 259.3, "ωB97M(2)": 294.5, "CCSD(T)": 290.2}, {"member": "SnCl3Br (X = Cl)", "note": "It's within the check.", "ωB97M-V": 346.3, "PBE0-D3(BJ)": 338.2, "r²SCAN-D4": 336.7, "ωB97M(2)": 349.7, "CCSD(T)": 343.3}], "agreement": {"margin": 4.0, "all methods": {"on_each_member's_sign": {"agree": 3, "disagree": 0}, "on_each_pair's_order": {"agree": 3, "disagree": 0}}, "PBE0-D3(BJ) against ωB97M-V": {"on_each_member's_sign": {"agree": 3, "disagree": 0}, "on_each_pair's_order": {"agree": 3, "disagree": 0}, "mean_difference": -10.0, "mean_absolute_difference_as_percent_of_the_mean_size": 3.2, "mean_absolute_difference_in_changes_between_members_as_percent_of_their_mean_size": 6.6}, "r²SCAN-D4 against ωB97M-V": {"on_each_member's_sign": {"agree": 3, "disagree": 0}, "on_each_pair's_order": {"agree": 3, "disagree": 0}, "mean_difference": -17.2, "mean_absolute_difference_as_percent_of_the_mean_size": 5.5, "mean_absolute_difference_in_changes_between_members_as_percent_of_their_mean_size": 34.8}, "ωB97M(2) against ωB97M-V": {"on_each_member's_sign": {"agree": 3, "disagree": 0}, "on_each_pair's_order": {"agree": 3, "disagree": 0}, "mean_difference": 4.2, "mean_absolute_difference_as_percent_of_the_mean_size": 1.3, "mean_absolute_difference_in_changes_between_members_as_percent_of_their_mean_size": 3.8}, "CCSD(T) against ωB97M-V": {"on_each_member's_sign": {"agree": 3, "disagree": 0}, "on_each_pair's_order": {"agree": 3, "disagree": 0}, "mean_difference": 0.7, "mean_absolute_difference_as_percent_of_the_mean_size": 0.9, "mean_absolute_difference_in_changes_between_members_as_percent_of_their_mean_size": 11.8}}}, {"quantity": "the length of the bond that breaks, in Å", "methods_and_checks": ["Relaxed in PBE0-D3(BJ), in the DFT code. On 33 measured gas-phase bond lengths, PBE0-D3(BJ) is off by a mean of 0.009 Å (0.5%), and passes the marks that were set beforehand."], "members": [{"member": "SnH3Br (X = H)", "PBE0-D3(BJ)": 1.702}, {"member": "SnMe3Br (X = Me)", "PBE0-D3(BJ)": 2.136}, {"member": "SnCl3Br (X = Cl)", "PBE0-D3(BJ)": 2.294}]}]}